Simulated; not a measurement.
{"formula": "Sr2Pb2HoCu3O8", "space_group": "P4/mmm", "property": "band gap", "method": {"name": "HSE06, without phonons or spin–orbit coupling, but for the values that name the coupling", "program": "our DFT code", "known_error": "In our tests on nine magnetic oxides of copper, HSE06's gap was always wider than the measured one, by 1.4 eV on average."}, "notes": ["Whether the gap is direct is judged in the zone of the magnetic cell, which is twice as large as the crystal's primitive cell and folds its bands.", "Real 4f levels can lie within the gap, and absorb light below it.", "That is with the moments along c, and is only an estimate, since a magnet's band edges may be other states in the two methods.", "The remaining notes are on the crystal's structure and ground state.", "A real form can lie above another if it is made at high pressure or temperature. DFT can also misrank two forms, as r²SCAN puts rutile above anatase, and hcp Co above bcc.", "Ho is calculated as trivalent, with its 4f electrons held in the core, so their moment and levels are left out. Its PAW file is pslibrary's, regenerated with an added f projector that was set by agreement with VASP.", "r²SCAN binds monovalent Cu in oxides too weakly against divalent Cu and the metal, by about 0.1 eV for each Cu atom in our test against measurement. So it makes Cu₂O unstable against CuO and Cu, though the real one is stable.", "The ground state's values with spin–orbit coupling are our DFT code's without it, plus the changes that VASP finds in r²SCAN, since our DFT code can't add it with our PAW files that hold 4f electrons in the core.", "r²SCAN can choose the wrong magnetic order, or give one to a crystal that really has none."], "caution": "The crystal's structure or ground state is in some doubt; see the notes after the results.", "structure": {"cell": {"a": 3.797, "c": 15.761}, "sites": [["Sr", "2g", 0, 0, 0.2196], ["Pb", "2h", 0.5, 0.5, 0.3867], ["Ho", "1a", 0, 0, 0], ["Cu", "1b", 0, 0, 0.5], ["Cu", "2h", 0.5, 0.5, 0.102], ["O", "2g", 0, 0, 0.383], ["O", "2h", 0.5, 0.5, 0.2499], ["O", "4i", 0, 0.5, 0.0909]], "relaxed_in": "r²SCAN", "starting_structure": "a calculated one from the Materials Project"}, "values": {"band_gap_eV": 2.21, "gap_type": "direct", "least_direct_gap_eV": 2.21, "band_gap_with_spin_orbit_eV": 2.18, "sizes_of_the_largest_moments_within_atomic_spheres_μB": {"Cu": 0.67}}, "ground_state": {"method": "r²SCAN", "program": "our DFT code", "energy_above_hull_meV_per_atom": 15, "band_gap_eV": 0.5, "band_gap_with_spin_orbit_eV": 0.46, "magnetic_order_without_4f_moments": "antiferromagnetic"}, "notes_on_the_results": {"notes": ["The gap with spin–orbit coupling is HSE06's, less the 0.03 eV that the coupling takes from the gap in VASP's r²SCAN on this structure.", "The coupling changes the ground state's gap by at most a third, and on average narrows its direct gaps by under a third of the least one, so the bands are taken not to be inverted by it.", "The remaining notes are on the crystal's structure and ground state.", "Another structure of this formula, one from the Materials Project in space group P2_1/c, lies 8 meV per atom below the crystal.", "The ground state's band edges weren't searched for again with spin–orbit coupling, so its gap with that may be too wide."]}, "run_times": {"this_property": ["Our DFT code, HSE06 single point with band energies (32 atoms, 16 k-points, bands at 5 k-points, spin-polarised): 13 min on 16 vCPUs (AMD EPYC)."]}}